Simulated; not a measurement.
{"formula": "Ba3Co(CN)3", "space_group": "P6_3/m", "property": "electric field gradients and quadrupole couplings", "method": {"name": "r²SCAN", "program": "dft", "known_error": "In our tests on 74 crystals, 83 quadrupole couplings of various elements lay typically 10% from the measured ones, and within 25% four times in five, though small ones can be far off."}, "notes": ["The gradients are for atoms at rest. Vzz is the tensor's principal value of largest size. A coupling is the size of eQVzz/h, for the isotope's tabulated quadrupole moment Q (Stone, IAEA, INDC(NDS)-0833, 2021)."], "caution": "Some of these results are doubtful; see the notes after them.", "values": {"sites": {"Ba": {"Vzz_1e21_V_per_m2": 11.6, "asymmetry": 0.38, "isotope": "137Ba", "quadrupole_coupling_size_MHz": 66.2, "highest_NQR_line_MHz": 33.9}, "Co": {"Vzz_1e21_V_per_m2": 1.5, "asymmetry": 0.0, "Vzz_axis": "along c", "isotope": "59Co", "quadrupole_coupling_size_MHz": 15.2, "highest_NQR_line_MHz": 3.26}, "C": {"Vzz_1e21_V_per_m2": -5.38, "asymmetry": 0.2}, "N": {"Vzz_1e21_V_per_m2": -3.63, "asymmetry": 0.94, "isotope": "14N", "quadrupole_coupling_size_MHz": 1.79, "highest_NQR_line_MHz": 1.77}}}, "structure": {"cell": {"a": 9.069, "c": 5.775}, "sites": [["Ba", "6h", 0.3775, 0.0691, 0.25], ["Co", "2c", "1/3", "2/3", 0.25], ["C", "6h", 0.156, 0.6941, 0.25], ["N", "6h", 0.0317, 0.7155, 0.25]], "relaxed_in": "r²SCAN", "starting_structure": "a calculated one from the Materials Project"}, "ground_state": {"method": "r²SCAN", "program": "dft", "energy_above_hull_meV_per_atom": 0, "magnetic_order": "none"}, "notes_on_the_results": {"notes": ["By Löwdin's projections, Co's d orbitals hold 7.77 electrons, and dxy + dx²−y² − (dxz + dyz)/2 − dz² is −0.44, with z along the axis of Vzz. These counts move charge from anions to cations, so they compare only between sites with like neighbours, and to about 0.03 electron. A positive imbalance makes Vzz more positive, but uneven p orbitals, which aren't counted, often outweigh it.", "Where the asymmetry is near 1, Vzz's sign and axis say little.", "The remaining notes are on the crystal's structure and ground state.", "At its size, the gap in r²SCAN is typically 20 to 40% too narrow, by our tests, and can be under half the real one."]}, "run_times": {"this_property": ["r²SCAN single point with electric field gradients (20 atoms, 112 k-points): 15 s on 4 vCPUs (AMD EPYC).", "r²SCAN single point (20 atoms, 112 k-points): 21 s on 4 vCPUs (AMD EPYC).", "Together these used 2.4 vCPU-minutes."]}}